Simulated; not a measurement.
{"formula": "Fe14O15", "space_group": "P-1", "property": "Bader charges", "method": {"name": "r²SCAN+U (U = 2.5 eV on Fe), with Bader's analysis of the density", "program": "our DFT code", "known_error": "In our tests on over 100 crystals, our DFT code's and VASP's mean charges of an element differed by 0.01 e in the median, and by about 0.3 e at most, in perchlorates, where our DFT code's match a calculation with all the electrons."}, "notes": ["Sites are numbered by element in the order of the structure's list, and are given only where an element's atoms differ by 0.05 e or more.", "A Bader charge is not an oxidation state: in a salt it's usually smaller, and in an alloy it also counts how the atoms share the space.", "Our own script averages the atoms' charges, and gives any maximum of the density on a bond between two like atoms of a non-metal or metalloid to those atoms.", "The remaining notes are on the crystal's structure and ground state.", "In our tests on oxides, the gap in r²SCAN with a U missed measured ones by 0.5 eV on average, and was about as often too wide as too narrow.", "r²SCAN+U can choose the wrong magnetic order, or give one to a crystal that really has none.", "With a U, an order of the d orbitals can distort a crystal far more than it really does."], "caution": "The crystal's structure or ground state is in some doubt; see the notes after the results.", "values": {"mean_charges_e": {"Fe": 1.49, "O": -1.39}, "charges_of_unlike_sites_e": {"Fe1": 1.43, "Fe2": 1.44, "Fe3": 1.85, "Fe4": 1.43, "Fe5": 1.43, "Fe6": 1.43, "Fe7": 1.43}, "mean_basin_volumes_Å3": {"Fe": 9.0, "O": 11.7}}, "structure": {"cell": {"a": 6.807, "b": 6.823, "c": 8.019, "alpha": 114.44, "beta": 114.88, "gamma": 90.29}, "sites": [["Fe", "2i", 0.0416, 0.431, 0.6764], ["Fe", "2i", 0.1194, 0.304, 0.0007], ["Fe", "2i", 0.1605, 0.1682, 0.3208], ["Fe", "2i", 0.2441, 0.0412, 0.6729], ["Fe", "2i", 0.3023, 0.8813, 0.9974], ["Fe", "2i", 0.3706, 0.7602, 0.3264], ["Fe", "2i", 0.4302, 0.6312, 0.6736], ["O", "1a", 0, 0, 0], ["O", "2i", 0.0914, 0.8851, 0.3464], ["O", "2i", 0.112, 0.7311, 0.6503], ["O", "2i", 0.1723, 0.6104, 0.9893], ["O", "2i", 0.263, 0.4572, 0.333], ["O", "2i", 0.3322, 0.3256, 0.6382], ["O", "2i", 0.3756, 0.1692, 0.9831], ["O", "2i", 0.4564, 0.0817, 0.3306]], "relaxed_in": "r²SCAN+U (U = 2.5 eV on Fe)", "starting_structure": "a calculated one from the Materials Project"}, "ground_state": {"method": "r²SCAN+U", "program": "our DFT code", "energy_above_hull_meV_per_atom": 29, "magnetic_order": "antiferromagnetic"}, "notes_on_the_results": {"notes": ["The remaining notes are on the crystal's structure and ground state.", "The crystal's relaxation began in space group I4/m with 29 atoms in the primitive cell, and didn't keep that symmetry.", "The lowest calculated mixture of competing phases rests on the fitted energy of Fe, with which that metal's compounds are usually off by 0.1 eV for each of its atoms, and seldom by over 0.3. Alloys and other metal-rich compounds of Fe are left out in r²SCAN+U, and one of them might lower the mixture."]}, "run_times": {"this_property": ["Our DFT code, r²SCAN+U single point with Bader charges (58 atoms, 80 k-points, spin-polarised): 7.5 min on 16 vCPUs (AMD EPYC)."]}}